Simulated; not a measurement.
{"formula": "Sm3GaC", "space_group": "Pm-3m", "property": "Bader charges", "method": {"name": "r²SCAN, with Bader's analysis of the density", "program": "our DFT code", "known_error": "In our tests on ten compounds of lanthanides with 4f in the core, our DFT code's charge on the lanthanide was 0.03 to 0.08 e higher than VASP's, and no other element's differed by more."}, "notes": ["A Bader charge is not an oxidation state: in a salt it's usually smaller, and in an alloy it also counts how the atoms share the space.", "Our own script averages the atoms' charges, and gives any maximum of the density on a bond between two like atoms of a non-metal or metalloid to those atoms.", "Electrons between the atoms, as in an electride, count as an atom's unless the density has a maximum there.", "The remaining notes are on the crystal's structure and ground state.", "Sm is calculated as trivalent, with its 4f electrons held in the core, so their moment and levels are left out. Its PAW file is pslibrary's, regenerated with an added f projector that was set by agreement with VASP."], "values": {"mean_charges_e": {"Sm": 1.39, "Ga": -2.07, "C": -2.09}, "mean_basin_volumes_Å3": {"Sm": 21.5, "Ga": 41.7, "C": 17.4}}, "structure": {"cell": {"a": 4.982}, "sites": [["Sm", "3c", 0, 0.5, 0.5], ["Ga", "1a", 0, 0, 0], ["C", "1b", 0.5, 0.5, 0.5]], "relaxed_in": "r²SCAN", "starting_structure": "a calculated one from the Materials Project"}, "ground_state": {"method": "r²SCAN", "program": "our DFT code", "energy_above_hull_meV_per_atom": 17, "magnetic_order_without_4f_moments": "none"}, "run_times": {"this_property": ["Our DFT code, r²SCAN single point with Bader charges (5 atoms, 686 k-points): 13 s on 4 vCPUs (AMD EPYC)."]}}